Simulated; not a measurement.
{"formula": "C20H15NS", "space_group": "P2_1", "property": "electric field gradients and quadrupole couplings", "method": {"name": "r²SCAN+rVV10", "program": "dft", "known_error": "In our tests on 74 crystals, 83 quadrupole couplings of various elements lay typically 10% from the measured ones, and within 25% four times in five, though small ones can be far off."}, "notes": ["The gradients are for atoms at rest. Vzz is the tensor's principal value of largest size. A coupling is the size of eQVzz/h, for the isotope's tabulated quadrupole moment Q (Stone, IAEA, INDC(NDS)-0833, 2021). A site's number counts its element's sites in the structure's order.", "Our tests had no ²H, and no ¹⁴N in a molecule. Where water or a CH₃, NH₃ or NH₄ group turns, a measured coupling is an average, and can be far smaller.", "The remaining notes are on the crystal's structure and ground state.", "In a crystal of molecules, the gap in r²SCAN+rVV10 was typically 35 to 45% narrower than by G₀W₀ in our tests."], "values": {"sites": {"C1": {"Vzz_1e21_V_per_m2": -1.78, "asymmetry": 0.8}, "C2": {"Vzz_1e21_V_per_m2": 2.32, "asymmetry": 0.59}, "C3": {"Vzz_1e21_V_per_m2": 3.04, "asymmetry": 0.09}, "C4": {"Vzz_1e21_V_per_m2": 1.38, "asymmetry": 0.27}, "C5": {"Vzz_1e21_V_per_m2": -2.1, "asymmetry": 0.61}, "C6": {"Vzz_1e21_V_per_m2": 1.05, "asymmetry": 0.62}, "C7": {"Vzz_1e21_V_per_m2": 3.02, "asymmetry": 0.12}, "C8": {"Vzz_1e21_V_per_m2": 2.67, "asymmetry": 0.19}, "C9": {"Vzz_1e21_V_per_m2": 2.78, "asymmetry": 0.21}, "C10": {"Vzz_1e21_V_per_m2": 2.96, "asymmetry": 0.12}, "C11": {"Vzz_1e21_V_per_m2": 2.95, "asymmetry": 0.19}, "C12": {"Vzz_1e21_V_per_m2": 2.66, "asymmetry": 0.45}, "C13": {"Vzz_1e21_V_per_m2": 3.2, "asymmetry": 0.05}, "C14": {"Vzz_1e21_V_per_m2": -2.05, "asymmetry": 0.49}, "C15": {"Vzz_1e21_V_per_m2": 2.2, "asymmetry": 0.07}, "C16": {"Vzz_1e21_V_per_m2": -2.18, "asymmetry": 0.37}, "C17": {"Vzz_1e21_V_per_m2": 3.11, "asymmetry": 0.09}, "C18": {"Vzz_1e21_V_per_m2": 2.66, "asymmetry": 0.14}, "C19": {"Vzz_1e21_V_per_m2": 2.61, "asymmetry": 0.2}, "C20": {"Vzz_1e21_V_per_m2": 1.86, "asymmetry": 0.15}, "H1": {"Vzz_1e21_V_per_m2": 2.87, "asymmetry": 0.07, "isotope": "2H", "quadrupole_coupling_size_MHz": 0.198, "highest_NQR_line_MHz": 0.152}, "H2": {"Vzz_1e21_V_per_m2": 2.86, "asymmetry": 0.06, "isotope": "2H", "quadrupole_coupling_size_MHz": 0.197, "highest_NQR_line_MHz": 0.151}, "H3": {"Vzz_1e21_V_per_m2": 2.96, "asymmetry": 0.08, "isotope": "2H", "quadrupole_coupling_size_MHz": 0.205, "highest_NQR_line_MHz": 0.158}, "H4": {"Vzz_1e21_V_per_m2": 2.89, "asymmetry": 0.07, "isotope": "2H", "quadrupole_coupling_size_MHz": 0.2, "highest_NQR_line_MHz": 0.153}, "H5": {"Vzz_1e21_V_per_m2": 2.91, "asymmetry": 0.06, "isotope": "2H", "quadrupole_coupling_size_MHz": 0.201, "highest_NQR_line_MHz": 0.154}, "H6": {"Vzz_1e21_V_per_m2": 3.56, "asymmetry": 0.16, "isotope": "2H", "quadrupole_coupling_size_MHz": 0.246, "highest_NQR_line_MHz": 0.194}, "H7": {"Vzz_1e21_V_per_m2": 2.88, "asymmetry": 0.05, "isotope": "2H", "quadrupole_coupling_size_MHz": 0.199, "highest_NQR_line_MHz": 0.152}, "H8": {"Vzz_1e21_V_per_m2": 2.88, "asymmetry": 0.06, "isotope": "2H", "quadrupole_coupling_size_MHz": 0.199, "highest_NQR_line_MHz": 0.152}, "H9": {"Vzz_1e21_V_per_m2": 2.84, "asymmetry": 0.06, "isotope": "2H", "quadrupole_coupling_size_MHz": 0.197, "highest_NQR_line_MHz": 0.15}, "H10": {"Vzz_1e21_V_per_m2": 2.83, "asymmetry": 0.06, "isotope": "2H", "quadrupole_coupling_size_MHz": 0.195, "highest_NQR_line_MHz": 0.149}, "H11": {"Vzz_1e21_V_per_m2": 2.9, "asymmetry": 0.06, "isotope": "2H", "quadrupole_coupling_size_MHz": 0.201, "highest_NQR_line_MHz": 0.153}, "H12": {"Vzz_1e21_V_per_m2": 2.97, "asymmetry": 0.09, "isotope": "2H", "quadrupole_coupling_size_MHz": 0.205, "highest_NQR_line_MHz": 0.158}, "H13": {"Vzz_1e21_V_per_m2": 2.84, "asymmetry": 0.06, "isotope": "2H", "quadrupole_coupling_size_MHz": 0.196, "highest_NQR_line_MHz": 0.15}, "H14": {"Vzz_1e21_V_per_m2": 2.94, "asymmetry": 0.07, "isotope": "2H", "quadrupole_coupling_size_MHz": 0.203, "highest_NQR_line_MHz": 0.156}, "H15": {"Vzz_1e21_V_per_m2": 2.84, "asymmetry": 0.08, "isotope": "2H", "quadrupole_coupling_size_MHz": 0.196, "highest_NQR_line_MHz": 0.151}, "N": {"Vzz_1e21_V_per_m2": -5.82, "asymmetry": 0.09, "Vzz_axis": "at 88° to the line to its nearest atom, an H", "isotope": "14N", "quadrupole_coupling_size_MHz": 2.87, "highest_NQR_line_MHz": 2.22}, "S": {"Vzz_1e21_V_per_m2": 16.3, "asymmetry": 0.54, "isotope": "33S", "quadrupole_coupling_size_MHz": 27.4, "highest_NQR_line_MHz": 14.3}}}, "structure": {"cell": {"a": 6.02, "b": 7.412, "c": 16.51, "beta": 98.57}, "sites": [["C", "2a", 0.0076, 0, 0.2662], ["C", "2a", 0.0188, 0.8868, 0.1943], ["C", "2a", 0.0328, 0.6808, 0.0527], ["C", "2a", 0.0855, 0.6909, 0.6372], ["C", "2a", 0.1091, 0.1013, 0.3955], ["C", "2a", 0.1507, 0.6285, 0.7185], ["C", "2a", 0.1589, 0.1807, 0.9094], ["C", "2a", 0.1438, 0.1923, 0.5403], ["C", "2a", 0.1667, 0.283, 0.8395], ["C", "2a", 0.2131, 0.882, 0.1571], ["C", "2a", 0.219, 0.7807, 0.0867], ["C", "2a", 0.2399, 0.1132, 0.4765], ["C", "2a", 0.2627, 0.203, 0.6188], ["C", "2a", 0.3402, 0.6991, 0.7736], ["C", "2a", 0.3214, 0.3474, 0.1812], ["C", "2a", 0.3985, 0.3216, 0.1081], ["C", "2a", 0.4214, 0.5575, 0.4273], ["C", "2a", 0.4603, 0.0469, 0.4939], ["C", "2a", 0.4806, 0.1353, 0.6356], ["C", "2a", 0.47, 0.2778, 0.2482], ["H", "2a", -0.0267, 0.2432, 0.5281], ["H", "2a", 0.0357, 0.6031, -0.0028], ["H", "2a", 0.1682, 0.7961, 0.6076], ["H", "2a", 0.1842, 0.263, 0.6671], ["H", "2a", 0.1629, 0.4125, 0.1861], ["H", "2a", 0.2896, 0.8969, 0.3434], ["H", "2a", 0.3026, 0.0995, 0.9344], ["H", "2a", 0.3172, 0.2826, 0.8107], ["H", "2a", 0.2525, 0.5028, 0.4149], ["H", "2a", 0.3563, 0.9636, 0.1823], ["H", "2a", 0.3699, 0.7819, 0.058], ["H", "2a", 0.3183, 0.3575, 0.0474], ["H", "2a", 0.4298, 0.6379, 0.3022], ["H", "2a", 0.4395, 0.2832, 0.3111], ["H", "2a", 0.4581, 0.4877, 0.554], ["N", "2a", 0.1639, 0.9886, 0.3354], ["S", "2a", 0.3481, 0.7119, 0.8787]], "relaxed_in": "r²SCAN+rVV10", "starting_structure": "a measured one from the Crystallography Open Database"}, "ground_state": {"method": "r²SCAN+rVV10", "program": "dft", "energy_above_hull_meV_per_atom": 179, "magnetic_order": "none"}, "notes_on_the_results": {"notes": ["Among the atoms of N, Vzz lies along 2 different directions.", "By Löwdin's projections, N's p orbital along the axis of Vzz holds 1.54 electrons, and the two across it 1.24 each on average. These counts move charge from anions to cations, so they compare only between sites with like neighbours, and to about 0.03 electron. In our tests such counts followed large changes of a gradient, but not always those of about 10%.", "The remaining notes are on the crystal's structure and ground state.", "Its volume ends 7% smaller than in the measured structure from which it began. The calculation leaves out thermal and zero-point expansion."]}, "run_times": {"this_property": ["r²SCAN+rVV10 single point with electric field gradients (74 atoms, 60 k-points): 43 s on 16 vCPUs (Intel Xeon).", "r²SCAN+rVV10 single point (74 atoms, 60 k-points): 68 s on 16 vCPUs (Intel Xeon).", "Together these used 30 vCPU-minutes."]}}